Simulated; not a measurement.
{"formula": "Nb4Ni5Sn5", "space_group": "I-4", "property": "refractive index and optical absorption", "method": {"name": "r²SCAN by independent particles, moved to HSE06's gap, without excitons, local fields, phonons or spin–orbit coupling", "program": "dft", "known_error": "In our tests on 54 crystals with direct gaps over 1.2 eV, it missed the refractive index measured below the gap by 3% on average, while Abbe numbers were about a quarter too high, and absorption near the edge was often only half the measured."}, "notes": ["The onsets share the error of HSE06's gap. In our tests on eight compounds of Cr, Fe, Co or Ni without moments, HSE06's gap was always wider than the measured one, by 0.5 to 2.3 eV, about as much as it lay above plain r²SCAN's.", "Coordinates of k are in the reciprocal axes of the conventional cell.", "The remaining notes are on the crystal's structure and ground state.", "In an intermetallic compound, boride, carbide or silicide of a transition metal, the gap in r²SCAN can be too wide as well as too narrow."], "caution": "Some of these results are doubtful; see the notes after them.", "values": {"refractive_index_at_long_wavelengths": 4.97, "electronic_permittivity": 24.7, "refractive_index_at_589_nm": 4.67, "refractive_index_at_589_nm_by_polarisation": {"across c": 4.96, "along c": 4.06}, "birefringence_at_long_wavelengths": 0.021, "birefringence_at_589_nm": 0.904, "abbe_number": null, "onset_of_direct_absorption_at_1_per_μm_eV": 0.93, "onset_above_band_gap_eV": 0.25, "onset_of_direct_absorption_at_10_per_μm_eV": 1.18, "direct_absorption_at_589_nm_per_μm": 75, "efficiency_of_an_ideal_solar_cell_0.5_μm_thick_by_direct_absorption_percent": 18.8}, "structure": {"cell": {"a": 9.359, "c": 5.948}, "sites": [["Nb", "8g", 0.098, 0.1994, 0.2544], ["Ni", "2a", 0, 0, 0], ["Ni", "8g", 0.1073, 0.7132, 0.4772], ["Sn", "2c", 0, 0.5, 0.25], ["Sn", "8g", 0.09, 0.2193, 0.7568]], "relaxed_in": "r²SCAN", "starting_structure": "a calculated one from the Open Quantum Materials Database"}, "ground_state": {"method": "r²SCAN", "program": "dft", "energy_above_hull_meV_per_atom": 0, "magnetic_order": "none"}, "notes_on_the_results": {"notes": ["Every transition is moved up by 0.02 eV, which makes the least direct gap 0.92 eV, as in HSE06. The band gap in HSE06 is 0.68 eV, and without phonons nothing is absorbed between the two.", "The transition across r²SCAN's least direct gap, at a point near k = (1, 0, 0.12), is weak: its Kane energy 2|p|²/m is 0.85 eV, as a mean over polarisations (1.3 across c and 0.00 along c). That is summed over the 2 transitions within about 0.03 eV of the lowest. The first transition at that point whose mean Kane energy is 1 eV or more lies 0.56 eV higher.", "The polarisations' onsets lie close together: their spread, from where one reaches 1 per μm to where all do, is 0.05 eV.", "Up to 8 eV, the mean ε₂, smoothed by 0.1 eV, has a peak of 35 at 1.8 eV.", "Light of 589 nm lies above the direct gap, so the index there is the real part of a complex one, which we haven't tested and which can change fast with the wavelength. The mean index doesn't rise from 656 nm to 486, where it is 5.37 and 3.37, so it has no Abbe number.", "Sunlight (AM1.5G) offers 61.1 mA/cm² above the band gap of 0.68 eV, of which a film 500 nm thick on a mirror, with no reflection at its front, absorbs 51.4 by direct transitions. With only the radiative loss of a perfect absorber with that gap, a film's efficiency would be 18.8%.", "Spin–orbit coupling, which is left out, narrows the least direct gap by 0.08 eV, and may move the onsets by as much."]}, "run_times": {"this_property": ["HSE06 single point with band energies (14 atoms, 81 k-points, bands at 7 k-points): 71 s on 16 vCPUs (AMD EPYC).", "r²SCAN single point with independent-particle optics (14 atoms, 160 k-points, 80-point k-mesh for the optics, 203 bands, k·p interpolation between the k-points): 2.8 min on 4 vCPUs (AMD EPYC).", "r²SCAN single point with independent-particle optics (14 atoms, 160 k-points, 1 k-point for the optics, 65 empty bands): 89 s on 4 vCPUs (AMD EPYC).", "Together these used 36 vCPU-minutes."]}}